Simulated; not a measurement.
{"formula": "Ca3Al2As4", "space_group": "C2/c", "property": "point defect", "of": {"defect": "V on Al's site"}, "method": {"name": "r²SCAN supercell at one k-point, searched from several starting structures in PBEsol, corrected for its size, and set against HSE06's band edges", "program": "VASP 6.6.1, with our DFT code for the band edges and the permittivity, and pydefect 0.10.1 for the correction", "known_error": "Twenty-nine levels of Ti to Cu, nearly all in tetrahedral semiconductors, were 0.2 eV from measured ones on average, but both in gaps of over 3.5 eV were 0.8 too high; formation energies were 0.5 eV off for Schottky and Frenkel pairs, nearly all in halides, and a like calculation of neutral oxygen vacancies was 0.8 eV off."}, "notes": ["Charges from +2 to −4 were calculated, in a supercell of 54 atoms whose images lie 10.1 Å apart. There, at one mean-value k-point, away from Γ, VASP relaxed 37 defect structures with PBEsol, and then, with r²SCAN, the best at each charge that the defect held. A relaxation stops, often at its first step in the second functional, once it is predicted to gain under 4 meV more in the first or 8 meV in the second, and that gain is counted. One that runs out of steps may have up to 50 meV left. The size correction (after Kumagai and Oba) uses a static permittivity of 14 to 24 by axis.", "The remaining notes are on the crystal's structure and ground state.", "The gap in r²SCAN is typically 20 to 30% too narrow, by our tests."], "caution": "Some of these results are doubtful; see the notes after them.", "values": {"host_band_gap_eV": 1.73, "stable_charges": [1, 0, -1, -2], "transition_levels": [{"charges": "+1/0", "above_valence_band_eV": 0.18, "below_conduction_band_eV": 1.55}, {"charges": "0/-1", "above_valence_band_eV": 1.05, "below_conduction_band_eV": 0.68}, {"charges": "-1/-2", "above_valence_band_eV": 1.57, "below_conduction_band_eV": 0.16}], "formation_energy_with_fermi_level_at_valence_band_top_eV": {"+2": 0.48, "+1": 0.35, "0": 0.54, "-1": 1.59, "-2": 3.16, "-3": 5.04, "-4": 7.48}, "formation_energy_with_fermi_level_in_mid_gap_eV": 0.54, "growth_for_these_energies": {"favours_the_defect": "most", "chemical_potentials_from_elements_at_0_K_eV": {"V": -0.46, "Al": -0.6}, "in_equilibrium_with": ["solid Ca₃AlAs₃ from the Materials Project", "solid VAs from the Materials Project"]}, "unpaired_electrons": {"+1": 1, "0": 2, "-1": 3, "-2": 4}, "capture_of_a_carrier": {"charge_before": -1, "captures": "hole", "zero_phonon_line_eV": 1.05, "relaxation_energy_eV": 0.33, "mean_phonon_energy_meV": 26, "huang_rhys_factor": 12.7, "classical_barrier_to_nonradiative_capture_eV": 0.39, "emission_peak_if_radiative_eV": 0.72, "emission_width_at_300_K_eV": 0.32}}, "structure": {"cell": {"a": 12.982, "b": 10.108, "c": 6.636, "beta": 90.79}, "sites": [["Ca", "4e", 0, 0.0988, 0.25], ["Ca", "8f", 0.1214, 0.372, 0.9758], ["Al", "8f", 0.2038, 0.1241, 0.5891], ["As", "8f", 0.1115, 0.3294, 0.4763], ["As", "8f", 0.1544, 0.088, 0.9381]], "relaxed_in": "r²SCAN", "starting_structure": "a calculated one from the Materials Project"}, "ground_state": {"method": "r²SCAN", "program": "our DFT code", "energy_above_hull_meV_per_atom": 0, "magnetic_order": "none"}, "notes_on_the_results": {"notes": ["Aligned by the mean electrostatic potential, HSE06's valence-band top lies 0.18 eV below r²SCAN's, and its conduction-band bottom 0.11 eV above r²SCAN's, whose gap is 1.44 eV with the supercell's settings. Unless it is said below, a deep level stays put while those edges move, so its depth changes by that edge's shift.", "At a charge of +1, with one unpaired electron and 82% of the atoms' spin on one V, it has 4 As at 2.41 to 2.44 Å, where Al had 4 As at 2.44 to 2.51 Å. At a charge of 0, with two unpaired electrons and 91% of the atoms' spin on one V, it has 4 As at 2.46 to 2.52 Å and 1 Al at 2.98 Å, where Al had 4 As at 2.44 to 2.51 Å and 1 Al at 3.06 Å. At a charge of −1, with three unpaired electrons and 92% of the atoms' spin on one V, it has 4 As at 2.53 to 2.57 Å and 1 Al at 2.93 Å, where Al had 4 As at 2.44 to 2.51 Å and 1 Al at 3.06 Å. At a charge of −2, with four unpaired electrons and 88% of the atoms' spin on one V, it has 4 As at 2.56 to 2.62 Å and 1 Al at 2.85 Å, where Al had 4 As at 2.44 to 2.51 Å.", "At a charge of −1 the defect can capture a hole from the valence-band top, which frees 1.05 eV. The atoms then move, by 2.2 amu^½ Å in mass-weighted distance, and give 0.33 eV to phonons, so the emission peaks at 0.72 eV. Of that relaxation, 0.09 eV is the correction for the cell's size, mostly for the ions' polarisation beyond it. The motion and its forces are only those within the cell. By the forces that set off that motion, the phonons' mean energy is 26 meV, and so the Huang–Rhys factor is 13. That makes the band 0.22 eV wide at half its height in the cold, and 0.32 eV at 300 K. The two states' parabolas cross 0.39 eV up, which is the classical barrier to capture without light. Any error in HSE06's gap passes into these energies. Stiff modes rule the phonons' mean energy, so the Huang–Rhys factor is a lower bound. This isn't the light of a transition within V's own d or f shells, which wasn't calculated. In our tests in GaN, this method's emission peaks were 0.15 to 0.9 eV too low.", "Where V has a partly filled d or f shell, its levels are less sure, since r²SCAN misplaces such a shell. That near the conduction-band bottom, and at so high a charge, (−1/−2) may not lie in the gap at all, given the error of the correction for the cell's size.", "With the Fermi level less than 0.15 eV below the conduction-band bottom its energy is below zero, so it would form until it had pushed the Fermi level back.", "At a charge of −4, where it isn't stable, the last carriers may be the band's own, which only so small a cell holds near the defect. The size correction reaches 1.6 eV, so the energy at a charge of −4 is less sure. Only the nearest neighbours are listed, so longer bonds may be left out.", "Another form of this crystal is 4 meV per atom lower, so this one may be unstable to a distortion that this supercell can't hold."]}, "run_times": {"this_property": ["Our DFT code, r²SCAN single point (18 atoms, 24 k-points): 9 s on 4 vCPUs (AMD EPYC).", "Our DFT code, HSE06 single point with band energies (18 atoms, 36 k-points, bands at 1 k-point): 2.3 min on 32 vCPUs (AMD EPYC).", "Our DFT code, r²SCAN single point with band energies (18 atoms, 50 k-points, bands at 4 k-points): 15 s on 4 vCPUs (AMD EPYC).", "Our DFT code, r²SCAN DFPT Γ-point phonons, permittivity and Born charges with their ground state (18 atoms, 54 k-points, further k-points of its own for the field's response): 3.0 min on 16 vCPUs (AMD EPYC).", "pydefect, finite-size charge corrections, 37 runs: 2 to 3 s each on 4 vCPUs, summing to 76 s.", "Its runs, timed or not, include those on the perfect crystal, and any on an element, but not those behind its hull of competing phases."]}}